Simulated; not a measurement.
{"formula": "Ga2SnF8", "space_group": "P-3m1", "property": "elastic stiffness", "method": {"name": "r²SCAN, from the stresses under strains of about 1% with the atoms relaxed, at 0 K", "program": "dft", "known_error": "In our tests of r²SCAN on semiconductors and insulators without moments, the bulk modulus was typically 6% from the measured one (167 crystals), and the shear modulus 4%, mostly too high (57)."}, "notes": ["The constants are the independent ones, in Voigt's notation, with x along a and y in the plane of a and b.", "The first three moduli are a polycrystal's, as Hill's means of Reuss's and Voigt's bounds, and they give the sound speeds and the Debye temperature. The hydrostatic bulk modulus is a single crystal's, in the limit of zero pressure. The minimum conductivity is Cahill's estimate of what vibrations alone would carry in the same solid fully disordered, at high temperature, and isn't the crystal's.", "An elastically stable crystal can still have unstable vibrations.", "The values leave out spin–orbit coupling.", "The remaining notes are on the crystal's structure and ground state.", "The gap of a halide in r²SCAN is typically 25 to 35% too narrow, by our tests."], "caution": "Some of these results are doubtful; see the notes after them.", "values": {"bulk_modulus_GPa": 69.9, "shear_modulus_GPa": 16.6, "young_modulus_GPa": 46.3, "poisson_ratio": 0.39, "elastically_stable": true, "elastic_constants_GPa": {"C11": 95.7, "C12": 66.2, "C13": 33.1, "C33": 180, "C44": 14.3, "C14": -10.3}, "density_g_per_cm3": 4.33, "hydrostatic_bulk_modulus_GPa": 69.2, "bulk_modulus_bounds_GPa": [69.2, 70.7], "shear_modulus_bounds_GPa": [8.7, 24.6], "universal_anisotropy_index": 9.1, "bulk_over_shear_modulus": 4.2, "young_moduli_along_x_y_z_GPa": [26.7, 26.7, 166], "linear_compressibilities_along_x_y_z_per_TPa": [5.45, 5.45, 3.56], "longitudinal_sound_speed_km_per_s": 4.61, "transverse_sound_speed_km_per_s": 1.96, "mean_sound_speed_km_per_s": 2.22, "debye_temperature_K": 272, "minimum_lattice_thermal_conductivity_W_per_m_K": 0.81}, "structure": {"cell": {"a": 6.868, "c": 3.85}, "sites": [["Ga", "2d", "1/3", "2/3", 0.2596], ["Sn", "1a", 0, 0, 0], ["F", "2d", "1/3", "2/3", 0.7593], ["F", "6i", 0.1821, 0.8179, 0.2604]], "relaxed_in": "r²SCAN", "starting_structure": "a calculated one from the Alexandria database"}, "ground_state": {"method": "r²SCAN", "program": "dft", "energy_above_hull_meV_per_atom": 131, "magnetic_order": "none"}, "notes_on_the_results": {"notes": ["The crystal is so anisotropic that its polycrystal's shear modulus, and what follows from that, is only a rough guide."]}, "run_times": {"this_property": ["r²SCAN relaxation in a fixed cell for the elastic constants, 4 runs (11 atoms, 144 k-points, 5 steps): 8 to 11 s each on 16 vCPUs (AMD EPYC), summing to 41 s.", "r²SCAN relaxation in a fixed cell for the elastic constants (11 atoms, 144 k-points, 2 steps): 5 s on 4 vCPUs (AMD EPYC).", "Together these used 11 vCPU-minutes."]}}